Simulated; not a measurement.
{"property": "capture of carriers at a defect's level", "host": "β-Ga₂O₃", "formula": "Ga2O3", "space_group": "C2/m", "defect": "Fe on a site of Ga next to S on a site of O", "symbol": "Fe_Ga–S_O", "level": "(+1/0)", "lies_on": "site 1 of O's 3 kinds (3 Ga at a mean 1.91 Å in the crystal) and site 2 of Ga's 2 kinds (6 O at a mean 2.00 Å in the crystal)", "series": ["Capture at the levels of Fe_Ga–S_O in β-Ga₂O₃", "Capture at the (+1/0) level of Fe_Ga in β-Ga₂O₃, alone and with a neighbouring defect", "Capture at the (+1/0) level of S_O in β-Ga₂O₃, alone and with a neighbouring defect"], "method": "Every value is calculated by DFT, and not measured, in our plane-wave PAW DFT code. Each is under its method's name: the screened hybrid HSE06; DD-r²SCAN, which is r²SCAN with a share of 1/ε∞ = 0.265 of unscreened exact exchange; the middle-range hybrid HISS; or plain r²SCAN, whose gap is too narrow. The cell has 170 sites, on r²SCAN's lattice, with one mean-value k-point and smooth cutoffs centred on 510 eV (HSE06 and HISS) and 540 eV (DD-r²SCAN and r²SCAN). Each charge's start came from a search of many sites, shapes and spins in r²SCAN and HSE06, on an earlier build. HSE06 relaxed those starts. To find two states that a downhill path joins, one charge's structure is then given the other charge and relaxed. Each method relaxed both states at those spins, and followed each along the line through the minima, with closed shells kept unpolarised. Lower electronic states were searched for at both minima's structures, and not at the other points. The points take a looser SCF tolerance than the default, which moved a test's energy by under 0.2 meV. Where the carrier leaves its orbital on the defect, the difference of the two curves is extended as a straight line. Levels have Kumagai and Oba's correction (Phys. Rev. B 89, 195205), and count from that method's own band edges. The ions beyond the cell are added, as a second vibration that a point charge displaces, to the relaxation energies, Huang–Rhys factors, light, barriers and cross-sections. Cross-sections follow Alkauskas, Yan and Van de Walle (Phys. Rev. B 90, 075202), on each method's anharmonic curves. All take HSE06's electron–phonon coupling with the bands within 26 meV of the edge, uncorrected for the cell's charge, and a point charge's Sommerfeld factor at HSE06's harmonic mean mass. That analysis is by our own code. There is no spin–orbit coupling, dispersion term, vibrational entropy or narrowing of the gap by vibrations.", "lab_check": {"result": "This kind missed most of the marks that were set before it was compared with measurements. Only its levels passed. The figures are HSE06's, mostly for Si, Ge and GaN, and no gate oxide or silicon nitride was checked.", "levels": "Passed in HSE06 and DD-r²SCAN, and missed in the other two. 55 of 57 were found, and missed by 0.13 eV on average (10% of the gap), and by up to 0.67. DD-r²SCAN's missed by 0.13, HISS's by 0.18 and r²SCAN's by 0.28. Differences within a host missed by 0.14 eV, which is 90% of their mean size, though those over 0.2 eV had the right sign in 93% of pairs. The only three in oxides (Ga₂O₃ and ZnO) were all about 0.4 eV too shallow (34 to 71% of their depth). HSE06's gaps of GaN and AlN are 8% too narrow, and the other hybrids' 5 to 16% too wide. Oxides' gaps may be further off.", "relaxation_energies": "Missed. 20 were too large by 0.17 eV on average (53% of the measured mean), as an offset and not a factor, and the other hybrids' were larger still. In GaN about 0.07 eV of that comes from how the measured ones are defined. Changes within a host were good to 28%, and those over 0.1 eV had the right sign in 96% of pairs. Ten phonon energies were 37% too low, largely as they leave out the ions beyond the cell.", "light": "Missed. All 16 energies were too low, by 0.45 eV on average (17%; DD-r²SCAN's missed by 12% and HISS's by 11%) and by up to 1.3 in ZnO, though changes over 0.2 eV within a host all had the right sign. Ten widths in GaN were within 11% on average, but their order was unreliable.", "cross_sections": "Missed badly. 30 of 44 got a value. The 16 that release under three times their relaxation energy were off by a median factor of 10, and by up to 10⁵. The other 14 were off by a median factor of about 6,000, and by up to 10¹⁰ or more, nearly all too low, as were all 7 at attractive centres.", "barriers": "Missed. The cross-sections' own had a value for only 11, which missed by 0.02 eV on average, or as much as their size. Of the 16 classical barriers on the curves, 8 were under 0.1 eV, and the rest were 0.12 to 2.3 eV. So a high barrier or a small cross-section here doesn't show that the real capture is slow."}, "known_error": "A random sample, of 69 levels of 25 defects, was repeated in HSE06 in a cell about twice as large, at one k-point. In gaps over 2 eV the levels moved by 0.3% of the gap on average, the relaxation energies by 1.5% of their mean and the barriers by 5% of theirs. In narrower gaps those were 1.3%, 7% and 27%, the last mostly in a few cases. Cross-sections typically moved under twofold, but at worst by over 10⁵ (in Ge). By the later, fuller set of those repeats, about one in nine distances between the minima, and one in seven Huang–Rhys factors, moved by 10% or more. Searching 26 crossings in all coordinates changed their barriers by about 20% of their mean, and lowered 5 by over 0.1 eV. In a small cell, VASP's HSE06 repeated 172 sums of the two relaxation energies to 0.3% of their mean in the wider gaps, and to 0.5% in the narrower. In one more it ended in another electronic state, and was 55% higher. A barrier that rests on an extended curve is rough. Searching 61 defects again, with three times the random moves, found a lower state at 7 of their 183 stable charges (4%).", "definitions": "Q is the mass-weighted distance along the straight line from the higher charge's minimum (x = 0) to the lower's (x = 1). A charge's relaxation energy is its energy at the other's structure above its own minimum. Its phonon energy is from the cell's curvature along Q about that minimum, and its Huang–Rhys factor counts the phonons in its relaxation. A barrier on the curves is the least classical energy at which the two states meet, with the carrier at its band's edge. Tunnelling or a crossing off the line can make a real activation energy far lower, and a repulsive centre's field adds to it. Marcus's is (released − λ)²/4λ, for the mean relaxation energy λ, where the two are within twofold. A capture is inverted if it releases more than the final charge's relaxation energy. Light's energies are vertical ones, between the level and that band's edge. They're given where they lie in the gap and both charges keep the carrier on the defect, and don't show that it glows. A width is at half height, for a Gaussian. It takes one vibration along the line for all those in the cell, and so is narrower than they would give wherever soft and stiff ones both take part. A cross-section is for direct capture by many phonons alone, into one final structure, and is the coefficient over √(3kT/m), with the density-of-states mass. It leaves out capture through excited or hydrogen-like states, other vibrations, Auger capture and light, so a real one can be far larger. The carrier is taken to be in its band, though many oxides trap holes by themselves. A host's atom between the sites, with an empty site beside it, has sometimes just swung aside by about 1 Å, with its bonds whole. A small v is a vacancy.", "notes_with_values_in_HSE06_unless_they_name_another_method": ["In this host HSE06 traps a hole with no defect, about 0.24 eV from its band's edge. So a defect binds one only by as much as its level is deeper than that.", "Some of these results are doubtful; see the notes after them."], "band_gap_eV": {"HSE06": 4.21, "DD-r²SCAN": 5.54, "HISS": 5.39, "r²SCAN": 3.02}, "level_above_valence_band_eV": {"HSE06": 1.38, "DD-r²SCAN": 1.92, "HISS": 1.81, "r²SCAN": 1.01}, "distance_between_the_minima_u½Å": {"HSE06": 1.74, "DD-r²SCAN": 2.07, "HISS": 2.02, "r²SCAN": 1.49}, "longest_move_of_an_atom_Å": {"HSE06": 0.19, "DD-r²SCAN": 0.21, "HISS": 0.2, "r²SCAN": 0.12}, "part_of_each_relaxation_energy_from_ions_beyond_the_cell_eV": 0.3, "states": [{"charge": 1, "net_spin_μB": 4, "structure_in_HSE06": "One Fe lies on a 6-fold site of Ga, with 5 O at 1.92 to 2.11 Å and 1 S at 2.34 Å. One S lies 0.47 Å from a 3-fold site of O, with 2 Ga at 2.24 to 2.36 Å, 1 Fe at 2.34 Å and 5 O at 2.64 to 2.88 Å. Those two atoms are 2.34 Å apart.", "relaxation_energy_eV": {"HSE06": 0.75, "DD-r²SCAN": 0.85, "HISS": 0.87, "r²SCAN": 0.69}, "phonon_energy_meV": {"HSE06": 36, "DD-r²SCAN": 33, "HISS": 35, "r²SCAN": 40}, "Huang_Rhys_factor": {"HSE06": 16.0, "DD-r²SCAN": 20.0, "HISS": 20.0, "r²SCAN": 14.0}}, {"charge": 0, "net_spin_μB": 5, "structure_in_HSE06": "One Fe lies on a 6-fold site of Ga, with 5 O at 1.94 to 2.15 Å and 1 S at 2.31 Å. One S lies 0.44 Å from a 3-fold site of O, with 2 Ga at 2.18 to 2.28 Å, 1 Fe at 2.31 Å and 1 O at 2.82 Å. Those two atoms are 2.31 Å apart.", "relaxation_energy_eV": {"HSE06": 0.84, "DD-r²SCAN": 1.02, "HISS": 1.01, "r²SCAN": 0.75}, "phonon_energy_meV": {"HSE06": 39, "DD-r²SCAN": 38, "HISS": 38, "r²SCAN": 41}, "Huang_Rhys_factor": {"HSE06": 18.0, "DD-r²SCAN": 23.0, "HISS": 22.0, "r²SCAN": 15.0}}], "electron_capture": {"reaction": "Fe_Ga–S_O(+1) + e⁻ → Fe_Ga–S_O(0)", "centre": "attractive", "energy_released_eV": {"HSE06": 2.83, "DD-r²SCAN": 3.62, "HISS": 3.58, "r²SCAN": 2.01}, "Marcus's_barrier_eV": {"HSE06": 1.3, "DD-r²SCAN": 1.92, "HISS": 1.87, "r²SCAN": 0.58}, "emitted_light_eV": {"HSE06": 1.99, "DD-r²SCAN": 2.59, "HISS": 2.58, "r²SCAN": 1.26}, "its_width_at_0_K_eV": {"HSE06": 0.51, "DD-r²SCAN": 0.55, "HISS": 0.54, "r²SCAN": 0.49}, "absorbed_light_that_frees_the_carrier_eV": {"HSE06": 3.58, "DD-r²SCAN": 4.46, "HISS": 4.45, "r²SCAN": 2.71}, "doubts_on_the_cross_section": "In HSE06 the capture releases over three times its relaxation energy, where one vibration gives far too little, and other routes usually take over. An attractive centre often captures much faster through its hydrogen-like states.", "direct_multiphonon_cross_section_at_300_K_cm²": {"HSE06": "under 1e-24", "DD-r²SCAN": "under 1e-24", "HISS": "under 1e-24", "r²SCAN": 1.8e-21}, "in_HSE06": {"coupling_eV_per_u½Å": 0.0012, "coupling_taken_at": "Fe_Ga–S_O(0)", "Sommerfeld_factor_at_300_K": 7.7}}, "hole_capture": {"reaction": "Fe_Ga–S_O(0) + h⁺ → Fe_Ga–S_O(+1)", "centre": "neutral", "energy_released_eV": {"HSE06": 1.38, "DD-r²SCAN": 1.92, "HISS": 1.81, "r²SCAN": 1.01}, "barrier_on_the_curves_eV": {"r²SCAN": 0.04}, "Marcus's_barrier_eV": {"HSE06": 0.11, "DD-r²SCAN": 0.26, "HISS": 0.2, "r²SCAN": 0.03}, "emitted_light_eV": {"HSE06": 0.63, "DD-r²SCAN": 1.08, "HISS": 0.94, "r²SCAN": 0.31}, "its_width_at_0_K_eV": {"HSE06": 0.46, "DD-r²SCAN": 0.47, "HISS": 0.48}, "absorbed_light_that_frees_the_carrier_eV": {"HSE06": 2.22, "DD-r²SCAN": 2.95, "HISS": 2.81, "r²SCAN": 1.76}, "doubts_on_the_cross_section": "With the coupling at Fe_Ga–S_O(0) instead, HSE06 gives 8.4e-18 cm².", "direct_multiphonon_cross_section_at_300_K_cm²": {"HSE06": 3.6e-16, "DD-r²SCAN": 2e-18, "HISS": 1.7e-17, "r²SCAN": 3e-15}, "its_range_among_the_hybrids_in_decades": 2.3, "in_HSE06": {"coupling_eV_per_u½Å": 0.024, "coupling_taken_at": "Fe_Ga–S_O(+1)", "Sommerfeld_factor_at_300_K": 1.0, "coefficient_at_300_K_cm³_per_s": 2.2e-09, "cross_section_cm²": {"150 K": 3.1e-16, "450 K": 5.2e-16}, "its_activation_energy_near_300_K_eV": 0.02}}, "agreement_between_methods": {"the_level_lies": {"in the gap's lower half": "HSE06, DD-r²SCAN, HISS and r²SCAN"}, "the_lower_barrier_on_the_curves_is": {"the hole's": "HSE06, DD-r²SCAN, HISS and r²SCAN"}, "the_electron's_capture_is": {"inverted": "HSE06, DD-r²SCAN, HISS and r²SCAN"}, "the_hole's_capture_is": {"inverted": "HSE06, DD-r²SCAN, HISS and r²SCAN"}, "range_of_λ_among_the_hybrids_as_percent_of_its_mean": 16}, "atoms_in_HSE06": {"orbital_that_takes_the_carrier": "By Löwdin's projections at x = 0.5 and one k-point, which can make like atoms differ, it has 51% on S1 (mostly p), 12% on O6 (mostly p) and 9% on Fe1 (mostly d), and 2% on the half of the atoms that is furthest from the defect.", "bonds_and_near_distances_that_change_most_Å_from_+1_to_0": ["Ga4–O6 2.006 → 1.906", "Ga2–S1 2.355 → 2.285", "Ga1–S1 2.245 → 2.182", "O3–Fe1 1.945 → 2.007", "O4–Fe1 2.044 → 2.098", "Ga3–O6 1.985 → 1.941"], "columns": "atom | place at x = 0, in Å from the defect's middle | move to x = 1, in Å | moments at x = 0 and 1, in μB | Bader charges likewise", "nearest_atoms": ["Fe1 | -0.42 0.83 0.71 | -0.02 -0.01 -0.02 | 3.96 4.17 | 1.88 1.87", "S1 | 0.42 -0.83 -0.71 | -0.02 -0.01 0.03 | -0.36 0.13 | -0.64 -1.00", "O1 | -2.27 0.68 0.22 | -0.05 0.03 0.02 | 0.12 0.12 | -1.30 -1.32", "O2 | -0.05 2.24 -0.56 | 0.00 0.04 0.00 | 0.12 0.14 | -1.29 -1.32", "O4 | 1.53 0.75 1.32 | 0.01 0.01 0.04 | 0.07 0.09 | -1.32 -1.34", "O5 | -0.54 -0.84 2.00 | 0.00 -0.01 0.05 | 0.06 0.07 | -1.33 -1.35", "Ga1 | -0.62 -0.82 -2.70 | 0.04 0.00 0.07 | -0.01 0.01 | 1.87 1.84", "Ga2 | -0.42 -2.48 0.73 | 0.01 0.03 -0.03 | 0.00 0.01 | 1.97 1.95", "O6 | 2.34 -2.29 -1.77 | 0.16 -0.08 -0.07 | -0.14 0.01 | -1.27 -1.34", "Ga3 | 2.76 -0.79 -3.00 | 0.00 -0.03 0.02 | 0.00 0.00 | 2.05 2.05", "Ga4 | 2.71 -3.86 -2.96 | 0.04 -0.02 -0.01 | -0.01 0.00 | 2.05 2.05", "O7 | 4.62 -3.84 -2.61 | 0.05 -0.04 -0.04 | -0.01 0.00 | -1.33 -1.34"]}, "curves_in_HSE06": {"columns": "x | Q in u½Å | the cell's energy in eV above its own minimum, of Fe_Ga–S_O(+1) | of Fe_Ga–S_O(0). Brackets mark a point that the curve leaves out, as one charge's electrons are changing their state there or before it, and a dash one that wasn't obtained.", "points": ["-2.32 | -4.04 | 2.602 | (5.665)", "-1.71 | -2.98 | 1.405 | 3.948", "-1.13 | -1.97 | 0.605 | 2.452", "-0.55 | -0.96 | 0.143 | 1.304", "0.00 | 0.00 | 0.000 | 0.542", "0.25 | 0.44 | 0.029 | 0.305", "0.50 | 0.87 | 0.115 | 0.136", "1.00 | 1.74 | 0.455 | 0.000", "1.51 | 2.63 | 1.027 | 0.141", "2.05 | 3.57 | 1.869 | 0.602", "2.60 | 4.53 | (2.810) | 1.403", "3.17 | 5.52 | – | 2.604"]}, "host_crystal": {"primitive_cell_Å": ["0.0000 3.0398 0.0000", "-1.3888 0.0000 5.6410", "6.1283 -1.5199 0.0022"], "supercell_matrix": [[-2, -2, -1], [-4, 1, 0], [1, -1, -2]], "nearest_image_Å": 12.6, "means_over_directions_in_r²SCAN": {"optical_permittivity": 3.78, "static_permittivity": 11.0, "mean_longitudinal_optical_phonon_meV": 80}, "masses_of_one_band_and_valley_in_HSE06": {"electron": {"density_of_states": 0.27, "harmonic_mean": 0.27}, "hole": {"density_of_states": 3.7, "harmonic_mean": 3.6}}}, "notes_on_the_results": {"notes_with_values_in_HSE06_unless_they_name_another_method": ["Fe_Ga–S_O(+1) is never the lowest charge (a negative U), by at least 0.21 eV: +2 and 0 are equal at 1.59 eV from the valence band's edge.", "In r²SCAN the search's lowest Fe_Ga–S_O(+1) had a net spin of 2 μB, but that method's values here are at HSE06's spin.", "Fe_Ga–S_O(+1) has opposed moments, and may be a broken-symmetry stand-in for its true spin state."]}, "run_times": ["HSE06 relaxation and search for lower electronic states in our DFT code, 3 runs (170 atoms): 35 to 46 s each on one H100.", "HSE06 in our DFT code: both charges' relaxations, the points of both curves, and the searches for lower electronic states (170 atoms): 270 s on one H100.", "HSE06 relaxation of the perfect supercell, and band edges in the primitive cell, in our DFT code (170 atoms): 19 s on one H200.", "HSE06 electron–phonon couplings with the band edges in our DFT code (170 atoms): 236 s on one H100.", "DD-r²SCAN in our DFT code: both charges' relaxations, the points of both curves, and the searches for lower electronic states (170 atoms): 362 s on one H100.", "DD-r²SCAN relaxation of the perfect supercell, and band edges in the primitive cell, in our DFT code (170 atoms): 17 s on one H200.", "HISS in our DFT code: both charges' relaxations, the points of both curves, and the searches for lower electronic states (170 atoms): 420 s on one H100.", "HISS relaxation of the perfect supercell, and band edges in the primitive cell, in our DFT code (170 atoms): 51 s on one H200.", "r²SCAN in our DFT code: both charges' relaxations, the points of both curves, and the searches for lower electronic states (170 atoms): 1,519 s on 32 vCPUs (AMD EPYC 9755).", "r²SCAN relaxation of the perfect supercell, and band edges in the primitive cell, in our DFT code (170 atoms): 20 s on 32 vCPUs (AMD EPYC)."]}